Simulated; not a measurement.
{"series": "A free film of a compound in the phase tetragonal (P4₂/nmc) with (101) faces, 5 layers of cations thick, at its crystal's own lattice, with 1 × (H2O taken up) on each face of the cell", "what_changes": "the compound", "about": "These values are gathered from the members' own records, and the series may have further members that aren't given here. A pair of members is compared in the methods that have both. The methods disagree on it if two put it in opposite orders, each by more than any stated margin, and it's otherwise too close to tell if one is within that margin. Signs are counted likewise. A percentage is null where the mean size is within the margin. Agreement between methods doesn't show that they're right.", "quantities": [{"quantity": "the mean surface energy of its two faces, against free H2O at 0 K, in J/m²", "methods_and_checks": ["Single points, in VASP unless another code is named, on r²SCAN+rVV10 structures that the learned potential PET-MAD searched, at 0 K with static nuclei. One-shot HSE06 is HSE06's energy and levels on r²SCAN+rVV10's orbitals, without self-consistency. r²SCAN+rVV10's adsorption energies of water, with no vibrations, against 10 heats measured on oxides' powders: 39% off on average (our mark is 25%), and 10 are too large in size; the changes between them are 59% off (mark 50%), and 26 of 33 go the right way. This missed our marks. r²SCAN+rVV10's adsorption energies of water and ammonia, with no vibrations, against 6 from thermal desorption off single faces of TiO2 and MgO: 24% off on average (our mark is 25%), and 5 are too large in size; the changes between them are 40% off (mark 50%), and 6 of 6 go the right way. This met our marks. r²SCAN+rVV10's surface energies with water, against 7 measured on powders: 62% off on average (our mark is 25%), and 0 are too large in size; the changes between them are 92% off (mark 50%), and 13 of 17 go the right way. This missed our marks. A search with twice the effort, from another seed, found a lower form, by over 0.02 J/m², in 3 of 34 films with an ending or moved ions that keep their phase. The largest gain was 0.09 J/m², or 8% of their mean surface energy. The records give the forms so found, but a film with no such start may have missed as much."], "members": [{"member": "HfO2", "note": "The bare film that its change counts from is only metastable, 0.09 J/m² over one that has left the phase, in r²SCAN+rVV10.", "r²SCAN+rVV10": 0.883, "r²SCAN": 0.679, "PBEsol": 0.624, "LDA": 0.724, "one-shot HSE06": 0.607}, {"member": "ZrO2", "r²SCAN+rVV10": 0.856, "r²SCAN": 0.67, "PBEsol": 0.63, "LDA": 0.73, "one-shot HSE06": 0.618}, {"member": "Hf0.5Zr0.5O2", "note": "The bare film that its change counts from is only metastable, 0.03 J/m² over one that has left the phase, in r²SCAN+rVV10.", "r²SCAN+rVV10": 0.864, "r²SCAN": 0.669, "PBEsol": 0.624, "LDA": 0.724, "one-shot HSE06": 0.606}], "agreement": {"margin": 0.02, "all methods": {"on_each_member's_sign": {"agree": 3, "disagree": 0}, "on_each_pair's_order": {"agree": 0, "disagree": 0, "too_close_to_tell": 3}}, "r²SCAN against r²SCAN+rVV10": {"on_each_member's_sign": {"agree": 3, "disagree": 0}, "on_each_pair's_order": {"agree": 0, "disagree": 0, "too_close_to_tell": 3}, "mean_difference": -0.195, "mean_absolute_difference_as_percent_of_the_mean_size": 22.5, "mean_absolute_difference_in_changes_between_members_as_percent_of_their_mean_size": null}, "PBEsol against r²SCAN+rVV10": {"on_each_member's_sign": {"agree": 3, "disagree": 0}, "on_each_pair's_order": {"agree": 0, "disagree": 0, "too_close_to_tell": 3}, "mean_difference": -0.242, "mean_absolute_difference_as_percent_of_the_mean_size": 27.9, "mean_absolute_difference_in_changes_between_members_as_percent_of_their_mean_size": null}, "LDA against r²SCAN+rVV10": {"on_each_member's_sign": {"agree": 3, "disagree": 0}, "on_each_pair's_order": {"agree": 0, "disagree": 0, "too_close_to_tell": 3}, "mean_difference": -0.142, "mean_absolute_difference_as_percent_of_the_mean_size": 16.3, "mean_absolute_difference_in_changes_between_members_as_percent_of_their_mean_size": null}, "one-shot HSE06 against r²SCAN+rVV10": {"on_each_member's_sign": {"agree": 3, "disagree": 0}, "on_each_pair's_order": {"agree": 0, "disagree": 0, "too_close_to_tell": 3}, "mean_difference": -0.257, "mean_absolute_difference_as_percent_of_the_mean_size": 29.7, "mean_absolute_difference_in_changes_between_members_as_percent_of_their_mean_size": null}}}, {"quantity": "the film's energy over the compound's usual crystal, against free H2O at 0 K, in meV per cation", "methods_and_checks": ["Single points, in VASP unless another code is named, on r²SCAN+rVV10 structures that the learned potential PET-MAD searched, at 0 K with static nuclei. One-shot HSE06 is HSE06's energy and levels on r²SCAN+rVV10's orbitals, without self-consistency. r²SCAN+rVV10's adsorption energies of water, with no vibrations, against 10 heats measured on oxides' powders: 39% off on average (our mark is 25%), and 10 are too large in size; the changes between them are 59% off (mark 50%), and 26 of 33 go the right way. This missed our marks. r²SCAN+rVV10's adsorption energies of water and ammonia, with no vibrations, against 6 from thermal desorption off single faces of TiO2 and MgO: 24% off on average (our mark is 25%), and 5 are too large in size; the changes between them are 40% off (mark 50%), and 6 of 6 go the right way. This met our marks. r²SCAN+rVV10's surface energies with water, against 7 measured on powders: 62% off on average (our mark is 25%), and 0 are too large in size; the changes between them are 92% off (mark 50%), and 13 of 17 go the right way. This missed our marks. A search with twice the effort, from another seed, found a lower form, by over 0.02 J/m², in 3 of 34 films with an ending or moved ions that keep their phase. The largest gain was 0.09 J/m², or 8% of their mean surface energy. The records give the forms so found, but a film with no such start may have missed as much."], "members": [{"member": "HfO2", "note": "The bare film that its change counts from is only metastable, 0.09 J/m² over one that has left the phase, in r²SCAN+rVV10.", "r²SCAN+rVV10": 374.1, "r²SCAN": 337.1, "PBEsol": 308.8, "LDA": 316.6, "one-shot HSE06": 324.7}, {"member": "ZrO2", "r²SCAN+rVV10": 303.9, "r²SCAN": 269.8, "PBEsol": 257.3, "LDA": 262.0, "one-shot HSE06": 272.1}, {"member": "Hf0.5Zr0.5O2", "note": "The bare film that its change counts from is only metastable, 0.03 J/m² over one that has left the phase, in r²SCAN+rVV10.", "r²SCAN+rVV10": 338.1, "r²SCAN": 302.3, "PBEsol": 282.1, "LDA": 288.4, "one-shot HSE06": 296.5}], "agreement": {"margin": 3.0, "all methods": {"on_each_member's_sign": {"agree": 3, "disagree": 0}, "on_each_pair's_order": {"agree": 3, "disagree": 0}}, "r²SCAN against r²SCAN+rVV10": {"on_each_member's_sign": {"agree": 3, "disagree": 0}, "on_each_pair's_order": {"agree": 3, "disagree": 0}, "mean_difference": -35.6, "mean_absolute_difference_as_percent_of_the_mean_size": 10.5, "mean_absolute_difference_in_changes_between_members_as_percent_of_their_mean_size": 4.1}, "PBEsol against r²SCAN+rVV10": {"on_each_member's_sign": {"agree": 3, "disagree": 0}, "on_each_pair's_order": {"agree": 3, "disagree": 0}, "mean_difference": -56.0, "mean_absolute_difference_as_percent_of_the_mean_size": 16.5, "mean_absolute_difference_in_changes_between_members_as_percent_of_their_mean_size": 26.6}, "LDA against r²SCAN+rVV10": {"on_each_member's_sign": {"agree": 3, "disagree": 0}, "on_each_pair's_order": {"agree": 3, "disagree": 0}, "mean_difference": -49.7, "mean_absolute_difference_as_percent_of_the_mean_size": 14.7, "mean_absolute_difference_in_changes_between_members_as_percent_of_their_mean_size": 22.2}, "one-shot HSE06 against r²SCAN+rVV10": {"on_each_member's_sign": {"agree": 3, "disagree": 0}, "on_each_pair's_order": {"agree": 3, "disagree": 0}, "mean_difference": -40.9, "mean_absolute_difference_as_percent_of_the_mean_size": 12.1, "mean_absolute_difference_in_changes_between_members_as_percent_of_their_mean_size": 25.1}}}, {"quantity": "the film's gap, in eV", "methods_and_checks": ["Single points, in VASP unless another code is named, on r²SCAN+rVV10 structures that the learned potential PET-MAD searched, at 0 K with static nuclei. One-shot HSE06 is HSE06's energy and levels on r²SCAN+rVV10's orbitals, without self-consistency. The crystals' ionisation energies in HSE06, one-shot or self-consistent, against 9 from photoemission on oxides and GaN: 7% off on average (our mark is 10%), and 3 are too large in size; the changes between them are 71% off (mark 50%), and 24 of 27 go the right way. This missed our marks. A search with twice the effort, from another seed, found a lower form, by over 0.02 J/m², in 3 of 34 films with an ending or moved ions that keep their phase. The largest gain was 0.09 J/m², or 8% of their mean surface energy. The records give the forms so found, but a film with no such start may have missed as much. With hydrogen on the faces, the levels depend on which of several nearly tied arrangements is lowest. In 33 of our first 94 watered films with several forms, those within 0.1 eV of each other differed by over 0.5 eV in the vacuum's step, and by up to 1.9 eV, or 30% of an ionisation energy. One-shot gaps are wider than self-consistent ones by 10% in TiO2, 32% in CeO2, and within 5% of them in our other compounds that had both."], "members": [{"member": "HfO2", "note": "The bare film that its change counts from is only metastable, 0.09 J/m² over one that has left the phase, in r²SCAN+rVV10.", "r²SCAN+rVV10": 4.92, "one-shot HSE06": 6.18}, {"member": "ZrO2", "r²SCAN+rVV10": 4.43, "one-shot HSE06": 5.7}, {"member": "Hf0.5Zr0.5O2", "note": "The bare film that its change counts from is only metastable, 0.03 J/m² over one that has left the phase, in r²SCAN+rVV10.", "r²SCAN+rVV10": 4.62, "one-shot HSE06": 5.9}], "agreement": {"margin": 0.05, "one-shot HSE06 against r²SCAN+rVV10": {"on_each_member's_sign": {"agree": 3, "disagree": 0}, "on_each_pair's_order": {"agree": 3, "disagree": 0}, "mean_difference": 1.27, "mean_absolute_difference_as_percent_of_the_mean_size": 27.3, "mean_absolute_difference_in_changes_between_members_as_percent_of_their_mean_size": 4.1}}}, {"quantity": "the crystal's ionisation energy through the film's faces, as their mean, in eV", "methods_and_checks": ["Single points, in VASP unless another code is named, on r²SCAN+rVV10 structures that the learned potential PET-MAD searched, at 0 K with static nuclei. One-shot HSE06 is HSE06's energy and levels on r²SCAN+rVV10's orbitals, without self-consistency. The crystals' ionisation energies in HSE06, one-shot or self-consistent, against 9 from photoemission on oxides and GaN: 7% off on average (our mark is 10%), and 3 are too large in size; the changes between them are 71% off (mark 50%), and 24 of 27 go the right way. This missed our marks. A search with twice the effort, from another seed, found a lower form, by over 0.02 J/m², in 3 of 34 films with an ending or moved ions that keep their phase. The largest gain was 0.09 J/m², or 8% of their mean surface energy. The records give the forms so found, but a film with no such start may have missed as much. With hydrogen on the faces, the levels depend on which of several nearly tied arrangements is lowest. In 33 of our first 94 watered films with several forms, those within 0.1 eV of each other differed by over 0.5 eV in the vacuum's step, and by up to 1.9 eV, or 30% of an ionisation energy. One-shot gaps are wider than self-consistent ones by 10% in TiO2, 32% in CeO2, and within 5% of them in our other compounds that had both."], "members": [{"member": "HfO2", "note": "The bare film that its change counts from is only metastable, 0.09 J/m² over one that has left the phase, in r²SCAN+rVV10.", "r²SCAN+rVV10": 7.23, "one-shot HSE06": 7.94}, {"member": "ZrO2", "r²SCAN+rVV10": 7.21, "one-shot HSE06": 7.92}, {"member": "Hf0.5Zr0.5O2", "note": "The bare film that its change counts from is only metastable, 0.03 J/m² over one that has left the phase, in r²SCAN+rVV10.", "r²SCAN+rVV10": 7.23, "one-shot HSE06": 7.93}], "agreement": {"margin": 0.05, "one-shot HSE06 against r²SCAN+rVV10": {"on_each_member's_sign": {"agree": 3, "disagree": 0}, "on_each_pair's_order": {"agree": 0, "disagree": 0, "too_close_to_tell": 3}, "mean_difference": 0.707, "mean_absolute_difference_as_percent_of_the_mean_size": 9.8, "mean_absolute_difference_in_changes_between_members_as_percent_of_their_mean_size": null}}}, {"quantity": "the energy of the change from the bare film, against free H2O at 0 K, in eV for each (H2O taken up)", "methods_and_checks": ["Single points, in VASP unless another code is named, on r²SCAN+rVV10 structures that the learned potential PET-MAD searched, at 0 K with static nuclei. One-shot HSE06 is HSE06's energy and levels on r²SCAN+rVV10's orbitals, without self-consistency. r²SCAN+rVV10's adsorption energies of water, with no vibrations, against 10 heats measured on oxides' powders: 39% off on average (our mark is 25%), and 10 are too large in size; the changes between them are 59% off (mark 50%), and 26 of 33 go the right way. This missed our marks. r²SCAN+rVV10's adsorption energies of water and ammonia, with no vibrations, against 6 from thermal desorption off single faces of TiO2 and MgO: 24% off on average (our mark is 25%), and 5 are too large in size; the changes between them are 40% off (mark 50%), and 6 of 6 go the right way. This met our marks. r²SCAN+rVV10's surface energies with water, against 7 measured on powders: 62% off on average (our mark is 25%), and 0 are too large in size; the changes between them are 92% off (mark 50%), and 13 of 17 go the right way. This missed our marks. A search with twice the effort, from another seed, found a lower form, by over 0.02 J/m², in 3 of 34 films with an ending or moved ions that keep their phase. The largest gain was 0.09 J/m², or 8% of their mean surface energy. The records give the forms so found, but a film with no such start may have missed as much."], "members": [{"member": "HfO2", "note": "The bare film that its change counts from is only metastable, 0.09 J/m² over one that has left the phase, in r²SCAN+rVV10.", "r²SCAN+rVV10": -1.881, "r²SCAN": -1.775, "PBEsol": -1.725, "LDA": -2.101, "one-shot HSE06": -1.664}, {"member": "ZrO2", "r²SCAN+rVV10": -1.716, "r²SCAN": -1.616, "PBEsol": -1.594, "LDA": -1.932, "one-shot HSE06": -1.537}, {"member": "Hf0.5Zr0.5O2", "note": "The bare film that its change counts from is only metastable, 0.03 J/m² over one that has left the phase, in r²SCAN+rVV10.", "r²SCAN+rVV10": -1.81, "r²SCAN": -1.708, "PBEsol": -1.67, "LDA": -2.026, "one-shot HSE06": -1.614}], "agreement": {"margin": 0.03, "all methods": {"on_each_member's_sign": {"agree": 3, "disagree": 0}, "on_each_pair's_order": {"agree": 3, "disagree": 0}}, "r²SCAN against r²SCAN+rVV10": {"on_each_member's_sign": {"agree": 3, "disagree": 0}, "on_each_pair's_order": {"agree": 3, "disagree": 0}, "mean_difference": 0.103, "mean_absolute_difference_as_percent_of_the_mean_size": 5.7, "mean_absolute_difference_in_changes_between_members_as_percent_of_their_mean_size": 3.6}, "PBEsol against r²SCAN+rVV10": {"on_each_member's_sign": {"agree": 3, "disagree": 0}, "on_each_pair's_order": {"agree": 3, "disagree": 0}, "mean_difference": 0.139, "mean_absolute_difference_as_percent_of_the_mean_size": 7.7, "mean_absolute_difference_in_changes_between_members_as_percent_of_their_mean_size": 20.6}, "LDA against r²SCAN+rVV10": {"on_each_member's_sign": {"agree": 3, "disagree": 0}, "on_each_pair's_order": {"agree": 3, "disagree": 0}, "mean_difference": -0.217, "mean_absolute_difference_as_percent_of_the_mean_size": 12.1, "mean_absolute_difference_in_changes_between_members_as_percent_of_their_mean_size": 2.4}, "one-shot HSE06 against r²SCAN+rVV10": {"on_each_member's_sign": {"agree": 3, "disagree": 0}, "on_each_pair's_order": {"agree": 3, "disagree": 0}, "mean_difference": 0.197, "mean_absolute_difference_as_percent_of_the_mean_size": 10.9, "mean_absolute_difference_in_changes_between_members_as_percent_of_their_mean_size": 23.0}}}, {"quantity": "the mean surface stress, in N/m", "methods_and_checks": ["Single points, in VASP unless another code is named, on r²SCAN+rVV10 structures that the learned potential PET-MAD searched, at 0 K with static nuclei. One-shot HSE06 is HSE06's energy and levels on r²SCAN+rVV10's orbitals, without self-consistency. It hasn't been checked against measurements. A search with twice the effort, from another seed, found a lower form, by over 0.02 J/m², in 3 of 34 films with an ending or moved ions that keep their phase. The largest gain was 0.09 J/m², or 8% of their mean surface energy. The records give the forms so found, but a film with no such start may have missed as much."], "members": [{"member": "HfO2", "note": "The bare film that its change counts from is only metastable, 0.09 J/m² over one that has left the phase, in r²SCAN+rVV10.", "r²SCAN+rVV10": 2.85}, {"member": "ZrO2", "r²SCAN+rVV10": 2.7}, {"member": "Hf0.5Zr0.5O2", "note": "The bare film that its change counts from is only metastable, 0.03 J/m² over one that has left the phase, in r²SCAN+rVV10.", "r²SCAN+rVV10": 2.69}]}]}